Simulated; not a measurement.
{"formula": "Y2Co2Cu", "space_group": "Immm", "property": "magnetic ground state among collinear orders", "method": {"name": "r²SCAN", "program": "dft", "known_error": "On metals of V to Ni other than oxides and halides in our tests, it told rightly whether a magnet has a net moment or is an antiferromagnet in 82 of 96, made strong magnets' net moments 14% too large on average, and gave moments to 13 of 22 that have no magnetic order. Its competing phases and elements may have used one too. Put on one zero, their energies agreed within 0.13 meV per atom in nine of ten, but about one magnetic run in fifty ended in another state."}, "notes": ["The moments are spins alone, and a site's is that within a sphere whose radius is about 0.4 of its atom's shortest bond.", "r²SCAN puts the magnetic metals Cr, Fe and Co too low in energy beside many of their compounds, so one that has been made can seem unstable, most of all where that element is among its competing phases.", "Plain r²SCAN's moments in the antiferromagnetic metals that we tested were about right where the measured ones are large, but 1 to 2 μB too high where those are about 2 μB or less. Plain r²SCAN also gives moments, small or large, to many metals that have no magnetic order."], "caution": "Some of these results are doubtful; see the notes after them.", "values": {"magnetic_order": "antiferromagnetic", "kind_of_order_is_decided_in_this_method": true, "net_moment_μB_per_formula_unit": 0.0, "site_moments_μB": {"Y": [0.05, -0.05], "Co": [1.46, -1.46]}, "list_of_orders": [{"order": "the ground state's order (spins opposed in none of the Co–Co pairs at 2.33 Å, none at 2.44 Å, none at 4.37 Å and all at 4.83 Å)", "energy_meV_per_magnetic_atom": -13.7}, {"order": "spins opposed in none of the Co–Co pairs at 2.33 Å, none at 2.44 Å, none at 4.37 Å and half at 4.83 Å", "energy_meV_per_magnetic_atom": -4.7}, {"order": "parallel spins", "energy_meV_per_magnetic_atom": 0}, {"order": "spins opposed in none of the Co–Co pairs at 2.33 Å, none at 2.44 Å, all at 4.37 Å and half at 4.83 Å", "energy_meV_per_magnetic_atom": 26}, {"order": "spins opposed in all of the Co–Co pairs at 2.33 Å, none at 2.44 Å, none at 4.37 Å and half at 4.83 Å", "energy_meV_per_magnetic_atom": 183}]}, "structure": {"cell": {"a": 4.381, "b": 4.801, "c": 8.573}, "sites": [["Y", "4i", 0, 0, 0.3078], ["Co", "4g", 0, 0.2546, 0], ["Cu", "2b", 0, 0.5, 0.5]], "relaxed_in": "r²SCAN", "starting_structure": "a calculated one from the Alexandria database"}, "ground_state": {"method": "r²SCAN", "program": "dft", "energy_above_hull_meV_per_atom": 64}, "notes_on_the_results": {"notes": ["By their coarse meshes of k-points, the list's energies can be several meV off.", "Spins are parallel out to 4.38 Å, and opposed in 2/3 of the Co–Co pairs at 4.81 Å and in none at 4.97 Å. The spins form alternating (001) layers, 4.3 Å apart.", "This is the lowest state found from 17 collinear starts. The list's distances and energies, per Co, are from rougher runs with fewer k-points, on the structure relaxed from parallel spins. With the two compared states relaxed and with the full k-points, this state lies 14.5 meV per Co below parallel spins. The list leaves out further states, from +111 up."]}}